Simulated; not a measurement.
{"material": "amorphous SiO₂/largely crystalline HfO₂ with an oxide layer of 50% Nb and 50% Zr, at 10.9×10¹⁴ cations/cm²", "family": "thinner and thicker dipole layers between amorphous silica and largely crystalline hafnia", "design": {"dopant": "Zr", "codopant": "Nb", "share": 50, "cations": 12}, "added_cations_1e14_per_cm2": {"Nb": 5.44, "Zr": 5.44}, "method": "Learned potentials made this structure. NEP89 quenched the two films, and PET-MAD relaxed them, and then, with every mass set to 25 u, melted the middle of the stack at 5000 K, held it at 3200 K for 4.5 ps, cooled it to 1400 K in 9 ps and then to 100 K, and relaxed it. r²SCAN at 500 eV (PAW, Γ point, dipole correction) then relaxed it for up to 12 steps, towards 0.12 eV/Å. Atoms tagged 0 stayed where the potentials put them, and those tagged 2 moved as one body. The undoped stacks' and crystalline oxides' values were calculated beforehand in the DFT code, with the same PAW files. A threshold shift is the vacuum step of a blank, which is the same stack with a layer of HfO₂, less this stack's. The blank's layer has as many cations as this one. What HSE06 adds to the blank is taken from a blank with eight. No cell was tested for whether bonds still join the silica to the hafnia.", "check_against_measurements": "At this dose the method failed its check. With La, Al and Y, mean shifts from the blank were 0.37 V off, where predicting no shift gives 0.29, though the three came out in the measured order. From the stack with no layer, which wasn't the check's zero, they were 0.20 V off. The measured values were interpolated or scaled from other doses, and the other elements and quantities are unchecked at this one. No measured shift was compared for Nb. No measured shift was compared for Zr.", "limits": "There is no silicon channel, gate metal or fixed charge, and the layer was put at the interface by hand. The potentials have no explicit long-range electrostatics. PET-MAD's energies favour large dipoles more than r²SCAN's do, so it probably exaggerates differences between layers. The slab's free faces can set its gap. The melt's height is fixed by an assumed volume for each oxide, which the added thickness mostly repeats.", "note": "This is one small glass. Its step scatters from glass to glass by 0.6 to 1.2 V, depending on the layer, so only the mean of many is a prediction. A state's shares are as the DFT code divides it among the atoms, and another division would give other shares.", "zero_of_the_shifts": "The blank only adds HfO₂ to HfO₂, which should shift nothing, yet its vacuum step lies 0.41 ± 0.05 V from that of the stack with no layer, for an unknown cause. So the zero of these shifts is unsure by about that much, and those from the blank were mostly more negative than the measured ones. This layer's mean shift is negative from the blank and positive from the stack with no layer, so the calculation doesn't show which way it moves a threshold.", "threshold_shift_of_all_cells_V": {"mean": -0.252, "standard_error": 0.07, "cells": 127, "mean_from_the_stack_with_no_layer": 0.148}, "r2SCAN": {"vacuum_step_hafnia_less_silica_eV": -1.491, "slab_gap_eV": 3.346, "highest_filled_state_shares": {"Si": 0.0, "O": 0.95, "Hf": 0.04, "Nb": 0.01, "Zr": 0.0}, "lowest_empty_state_shares": {"Si": 0.01, "O": 0.34, "Hf": 0.03, "Nb": 0.58, "Zr": 0.04}, "threshold_shift_V": -0.331, "largest_force_left_eV_per_angstrom": 0.093, "dopants": {"Nb": {"effective_coordination_number": 5.17, "oxygen_bond_angstrom": 1.963, "share_of_its_oxygens_on_Si": 0.16, "share_of_its_oxygens_on_Hf": 0.55}, "Zr": {"effective_coordination_number": 4.75, "oxygen_bond_angstrom": 2.032, "share_of_its_oxygens_on_Si": 0.5, "share_of_its_oxygens_on_Hf": 0.23}}, "Si_O_Si_bridges": 40, "oxygens_on_one_Si": 16, "O_O_bonds": 0}, "structure_from_the_learned_potentials": {"cell_angstrom": [10.5, 10.5, 31.0], "elements": "Si Si Si O O O O O Si O O O O O O O O O Si O Si O O O Si O O O O O Si O Si O O Si Si O Si Si Si O O O Si O O O Si O O Si O Si Si O O O O O O O O Si O O O Si Si O Si Si Hf O O Hf Hf O Hf O O O O O O Hf O Hf O Hf Hf O O Hf Hf O O O O Hf O O Hf O O O O Hf Hf Hf O Hf O O O O O Hf O O O O O Hf O Hf Hf O Hf O O O Hf O Hf O O O O O Hf O O O O O O O O O O Nb Nb O Zr O Nb O Zr O Zr O O O O O Nb O O Zr O O O Zr O Nb O O Nb O O Zr O", "tags": "101000110010010110110100101010110101100011110110011011010001100101011000122122212221121222221212122211121121112211112121112121221111222221211121111111111111111111111111111111111111111", "positions_angstrom": [[5.536, 6.696, 10.884], [5.356, 6.507, 5.921], [5.409, 1.786, 9.289], [4.18, 5.397, 5.76], [1.628, 4.806, 5.688], [1.114, 8.47, 7.855], [4.874, 5.534, 9.946], [2.598, 4.77, 10.458], [8.049, 5.33, 6.133], [6.78, 2.412, 8.586], [9.973, 2.328, 12.504], [6.089, 2.103, 6.069], [2.906, 4.525, 7.984], [3.025, 2.858, 12.329], [0.042, 10.028, 6.056], [8.062, 4.083, 11.83], [3.418, 7.216, 18.224], [6.75, 5.894, 5.328], [3.378, 5.495, 9.22], [8.095, 9.661, 11.289], [1.043, 8.726, 6.263], [5.364, 8.023, 9.93], [2.514, 9.02, 5.703], [9.442, 9.755, 8.389], [0.403, 1.738, 9.581], [4.476, 9.098, 7.607], [3.572, 0.297, 14.073], [7.927, 3.803, 6.641], [0.13, 9.009, 12.689], [8.487, 1.21, 6.838], [8.39, 5.55, 11.225], [0.215, 0.449, 10.526], [0.017, 8.71, 9.013], [8.886, 0.045, 14.162], [3.513, 2.834, 6.047], [3.043, 9.299, 13.896], [8.835, 2.753, 11.405], [0.571, 7.324, 5.602], [4.574, 1.642, 6.42], [4.758, 7.742, 8.441], [2.976, 3.188, 10.741], [9.586, 2.658, 9.97], [5.836, 0.554, 10.281], [6.218, 10.305, 12.937], [0.358, 5.767, 6.041], [1.829, 2.384, 9.941], [1.049, 8.52, 10.306], [5.62, 6.753, 7.504], [9.351, 6.058, 8.567], [10.127, 7.019, 14.624], [8.994, 5.108, 9.789], [4.083, 9.208, 6.026], [1.357, 6.786, 12.494], [2.785, 4.684, 15.977], [9.804, 0.37, 7.26], [9.549, 7.462, 9.295], [4.896, 7.964, 5.302], [0.142, 5.61, 7.662], [4.504, 1.344, 8.025], [7.767, 1.566, 11.679], [9.356, 6.314, 12.23], [0.369, 1.413, 7.965], [4.37, 0.25, 5.602], [0.072, 6.182, 13.295], [9.456, 5.36, 5.306], [2.746, 8.97, 12.338], [3.315, 7.041, 8.607], [1.33, 8.299, 11.871], [6.854, 0.182, 11.493], [8.207, 6.273, 7.453], [3.06, 4.377, 6.361], [7.349, 2.369, 7.049], [4.751, 5.183, 21.551], [9.916, 5.228, 25.642], [6.419, 8.035, 25.698], [6.799, 7.832, 20.253], [1.17, 9.186, 25.266], [9.918, 10.478, 25.643], [8.167, 3.936, 25.271], [1.417, 9.226, 19.821], [1.168, 7.716, 23.876], [1.166, 5.192, 23.684], [2.917, 5.229, 25.638], [6.741, 6.134, 18.766], [9.863, 6.215, 22.038], [2.918, 1.353, 24.168], [9.162, 6.505, 17.816], [8.17, 9.185, 25.271], [6.415, 2.786, 25.698], [6.417, 1.349, 24.173], [1.167, 3.936, 25.266], [8.165, 2.465, 23.884], [6.374, 3.902, 21.762], [2.919, 6.603, 24.168], [8.316, 4.969, 21.694], [4.676, 10.442, 23.685], [6.761, 6.439, 21.85], [2.919, 8.039, 25.693], [4.673, 5.193, 23.686], [4.668, 3.936, 25.268], [5.936, 10.333, 16.149], [6.733, 3.67, 17.404], [1.245, 5.106, 21.438], [8.168, 7.716, 23.882], [6.106, 9.281, 21.407], [4.931, 4.291, 19.509], [8.167, 5.189, 23.688], [9.963, 2.67, 19.762], [6.43, 2.551, 20.196], [2.86, 7.795, 20.358], [4.67, 7.717, 23.88], [9.916, 1.35, 24.171], [4.754, 6.801, 20.213], [1.898, 6.008, 16.142], [6.405, 5.042, 14.054], [9.662, 3.587, 17.98], [8.167, 10.44, 23.688], [8.063, 10.468, 21.524], [6.417, 5.226, 25.645], [1.38, 3.705, 19.661], [2.988, 6.43, 22.078], [8.253, 1.498, 20.142], [1.166, 10.442, 23.684], [10.494, 2.849, 14.416], [9.921, 8.038, 25.694], [4.476, 0.1, 21.462], [4.671, 9.186, 25.269], [1.166, 2.465, 23.877], [1.268, 10.455, 21.526], [6.376, 1.222, 21.909], [10.028, 3.738, 21.468], [9.914, 0.678, 22.078], [6.419, 6.6, 24.172], [4.668, 2.467, 23.878], [9.917, 6.601, 24.17], [6.418, 10.476, 25.647], [2.919, 10.479, 25.637], [8.486, 8.805, 20.568], [2.916, 2.789, 25.692], [4.428, 1.992, 20.392], [1.647, 10.486, 18.247], [8.678, 2.701, 15.079], [9.918, 2.788, 25.695], [6.217, 8.715, 18.474], [4.461, 2.794, 10.148], [5.228, 6.344, 16.448], [0.31, 4.66, 13.732], [2.932, 9.159, 21.869], [7.1, 6.441, 11.031], [4.975, 6.788, 12.426], [2.737, 1.179, 22.041], [0.003, 10.09, 15.471], [5.19, 10.143, 17.95], [2.094, 3.274, 15.405], [9.643, 0.096, 12.2], [1.678, 9.119, 14.816], [8.26, 4.843, 17.947], [0.266, 0.769, 16.858], [7.055, 9.7, 14.698], [3.892, 8.119, 14.696], [3.515, 2.25, 14.137], [8.787, 9.17, 16.074], [3.854, 5.029, 14.756], [6.885, 7.657, 14.779], [0.751, 0.978, 14.29], [3.104, 4.041, 21.317], [3.193, 3.158, 19.379], [0.709, 1.093, 19.792], [5.318, 2.537, 14.733], [8.722, 7.15, 15.959], [8.027, 4.074, 19.839], [0.842, 8.858, 17.068], [8.074, 5.214, 15.99], [6.93, 3.532, 15.416], [5.994, 1.111, 18.664], [5.246, 6.385, 14.31], [2.821, 1.735, 18.277], [1.431, 6.457, 20.091], [4.876, 5.925, 18.204], [4.03, 9.819, 19.637], [3.514, 4.41, 17.479], [2.493, 7.914, 16.448], [3.325, 9.764, 17.183]]}, "structure_after_r2SCAN": {"cell_angstrom": [10.5, 10.5, 31.0], "elements": "Si Si Si O O O O O Si O O O O O O O O O Si O Si O O O Si O O O O O Si O Si O O Si Si O Si Si Si O O O Si O O O Si O O Si O Si Si O O O O O O O O Si O O O Si Si O Si Si Hf O O Hf Hf O Hf O O O O O O Hf O Hf O Hf Hf O O Hf Hf O O O O Hf O O Hf O O O O Hf Hf Hf O Hf O O O O O Hf O O O O O Hf O Hf Hf O Hf O O O Hf O Hf O O O O O Hf O O O O O O O O O O Nb Nb O Zr O Nb O Zr O Zr O O O O O Nb O O Zr O O O Zr O Nb O O Nb O O Zr O", "tags": "101000110010010110110100101010110101100011110110011011010001100101011000122122212221121222221212122211121121112211112121112121221111222221211121111111111111111111111111111111111111111", "positions_angstrom": [[5.524, 6.701, 10.853], [5.356, 6.507, 5.921], [5.405, 1.797, 9.273], [4.18, 5.397, 5.76], [1.628, 4.806, 5.688], [1.114, 8.47, 7.855], [4.886, 5.534, 9.91], [2.608, 4.784, 10.455], [8.049, 5.33, 6.133], [6.78, 2.412, 8.586], [9.949, 2.306, 12.439], [6.089, 2.103, 6.069], [2.906, 4.525, 7.984], [2.98, 2.845, 12.286], [0.042, 10.028, 6.056], [8.048, 4.063, 11.811], [3.382, 7.234, 18.006], [6.75, 5.894, 5.328], [3.382, 5.498, 9.208], [8.076, 9.634, 11.184], [1.043, 8.726, 6.263], [5.381, 8.031, 9.912], [2.514, 9.02, 5.703], [9.442, 9.755, 8.389], [0.433, 1.766, 9.554], [4.476, 9.098, 7.607], [3.612, 0.267, 14.003], [7.927, 3.803, 6.641], [0.114, 9.036, 12.655], [8.487, 1.21, 6.838], [8.36, 5.537, 11.212], [0.24, 0.464, 10.473], [0.017, 8.71, 9.013], [8.868, 0.107, 14.03], [3.513, 2.834, 6.047], [3.038, 9.296, 13.818], [8.836, 2.758, 11.335], [0.571, 7.324, 5.602], [4.574, 1.642, 6.42], [4.758, 7.742, 8.441], [2.988, 3.201, 10.709], [9.631, 2.704, 9.926], [5.801, 0.528, 10.21], [6.204, 10.328, 12.826], [0.358, 5.767, 6.041], [1.866, 2.397, 9.884], [1.042, 8.54, 10.29], [5.62, 6.753, 7.504], [9.351, 6.058, 8.567], [10.136, 7.043, 14.55], [8.946, 5.107, 9.768], [4.083, 9.208, 6.026], [1.356, 6.802, 12.456], [2.718, 4.698, 15.842], [9.804, 0.37, 7.26], [9.558, 7.455, 9.301], [4.896, 7.964, 5.302], [0.142, 5.61, 7.662], [4.504, 1.344, 8.025], [7.776, 1.547, 11.519], [9.355, 6.308, 12.18], [0.369, 1.413, 7.965], [4.37, 0.25, 5.602], [0.071, 6.179, 13.237], [9.456, 5.36, 5.306], [2.741, 8.989, 12.262], [3.315, 7.041, 8.607], [1.316, 8.317, 11.846], [6.847, 0.166, 11.383], [8.207, 6.273, 7.453], [3.06, 4.377, 6.361], [7.349, 2.369, 7.049], [4.694, 5.204, 21.322], [9.831, 5.254, 25.392], [6.334, 8.061, 25.447], [6.752, 7.871, 20.039], [1.084, 9.212, 25.016], [9.833, 10.504, 25.393], [8.082, 3.962, 25.021], [1.355, 9.243, 19.59], [1.083, 7.742, 23.626], [1.081, 5.218, 23.434], [2.831, 5.254, 25.387], [6.707, 6.131, 18.625], [9.775, 6.251, 21.779], [2.833, 1.378, 23.917], [9.074, 6.546, 17.667], [8.085, 9.211, 25.02], [6.33, 2.812, 25.448], [6.332, 1.375, 23.923], [1.082, 3.962, 25.015], [8.08, 2.491, 23.634], [6.308, 3.922, 21.531], [2.833, 6.628, 23.917], [8.243, 4.994, 21.458], [4.591, 10.468, 23.435], [6.671, 6.469, 21.624], [2.834, 8.064, 25.443], [4.588, 5.218, 23.436], [4.583, 3.962, 25.018], [5.833, 10.345, 15.972], [6.671, 3.706, 17.225], [1.166, 5.135, 21.185], [8.083, 7.741, 23.631], [6.045, 9.32, 21.166], [4.891, 4.304, 19.31], [8.082, 5.215, 23.437], [9.885, 2.692, 19.55], [6.357, 2.572, 19.951], [2.788, 7.815, 20.136], [4.585, 7.742, 23.629], [9.83, 1.376, 23.92], [4.685, 6.826, 19.997], [1.793, 5.992, 16.008], [6.329, 5.052, 13.879], [9.62, 3.619, 17.758], [8.082, 10.466, 23.438], [7.988, 10.505, 21.274], [6.332, 5.252, 25.394], [1.295, 3.711, 19.443], [2.9, 6.448, 21.83], [8.175, 1.518, 19.891], [1.081, 10.467, 23.433], [10.46, 2.844, 14.339], [9.836, 8.064, 25.444], [4.403, 0.136, 21.232], [4.586, 9.212, 25.018], [1.08, 2.491, 23.626], [1.186, 10.474, 21.294], [6.3, 1.25, 21.672], [9.949, 3.762, 21.252], [9.83, 0.728, 21.834], [6.334, 6.626, 23.921], [4.583, 2.493, 23.628], [9.832, 6.627, 23.919], [6.333, 10.502, 25.396], [2.834, 10.505, 25.386], [8.43, 8.854, 20.307], [2.831, 2.814, 25.441], [4.362, 2.025, 20.169], [1.538, 10.524, 18.044], [8.625, 2.716, 14.94], [9.833, 2.814, 25.445], [6.099, 8.675, 18.252], [4.485, 2.817, 10.144], [5.252, 6.315, 16.289], [0.293, 4.655, 13.668], [2.855, 9.181, 21.65], [7.072, 6.435, 11.07], [4.89, 6.85, 12.347], [2.644, 1.208, 21.783], [-0.045, 10.107, 15.292], [5.085, 10.132, 17.756], [2.041, 3.274, 15.32], [9.61, 0.091, 12.079], [1.646, 9.145, 14.69], [8.21, 4.858, 17.753], [0.149, 0.812, 16.671], [7.019, 9.725, 14.58], [3.826, 8.089, 14.631], [3.446, 2.208, 14.079], [8.7, 9.194, 15.906], [3.782, 5.055, 14.636], [6.825, 7.683, 14.627], [0.785, 1.004, 14.178], [3.035, 4.074, 21.07], [3.12, 3.191, 19.167], [0.617, 1.108, 19.574], [5.255, 2.547, 14.615], [8.661, 7.179, 15.813], [7.98, 4.064, 19.614], [0.713, 8.885, 16.891], [8.037, 5.24, 15.796], [6.878, 3.558, 15.233], [5.916, 1.085, 18.472], [5.187, 6.395, 14.201], [2.748, 1.752, 18.082], [1.359, 6.474, 19.829], [4.852, 5.948, 18.038], [3.955, 9.823, 19.438], [3.463, 4.444, 17.33], [2.36, 7.904, 16.31], [3.211, 9.78, 17.003]]}, "run_times": ["melt and quench of 2 cells with the learned potential PET-MAD, 64 runs (183 atoms): 2,606 to 5,944 s each on 4 vCPUs (AMD EPYC, Intel Xeon).", "r²SCAN relaxation, 127 runs (183 atoms): 111 to 763 s each on 16 vCPUs (AMD EPYC, Intel Xeon).", "HSE06 single point, 4 runs (183 atoms): 611 to 882 s each on 16 vCPUs (AMD EPYC, Intel Xeon)."]}